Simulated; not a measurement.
{"formula": "RuO2", "space_group": "Pa-3", "property": "shifts of the vibrations at Γ with pressure", "method": {"name": "harmonic modes at Γ, from force constants by displacements in r²SCAN, in cells with 2% less and more volume, with the shape and atoms relaxed, in the same magnetic order", "program": "The DFT code, with our own scripts for the modes and their slopes", "known_error": "In our only test on a metal, Sb, the slope was nearly twice the measured one, while in 14 insulators without moments, half of 62 measured slopes, all under 10 cm⁻¹ per GPa, were met within 0.4."}, "notes": ["A Grüneisen parameter is −d ln ν/d ln V, and a slope is that times the frequency over the bulk modulus, both at zero pressure and 0 K.", "The magnetic order lowers the symmetry, and so splits some lines. Their means are given.", "In our tests, two codes' Grüneisen parameters differed by up to 0.15 for lines above 170 cm⁻¹, and mostly by up to 0.4 for those from 90 to 150, and none under 90 was compared.", "The k-points can move a metal's low modes far: in our tests a denser mesh raised one by half in one metal, and made a large imaginary one real in another.", "The remaining notes are on the crystal's structure and ground state.", "A real form can lie above another if it is made at high pressure or temperature. DFT can also misrank two forms, as r²SCAN puts rutile above anatase, and hcp Co above bcc.", "Without a U, r²SCAN can turn an insulating oxide or halide with moments into a metal.", "r²SCAN can give a metal moments that are too large, or that the real one lacks, and can choose the wrong order."], "caution": "Some of these results are doubtful; see the notes after them.", "structure": {"cell": {"a": 4.848}, "sites": [["Ru", "4a", 0, 0, 0], ["O", "8c", 0.3503, 0.3503, 0.3503]], "relaxed_in": "r²SCAN", "starting_structure": "a calculated one from the Materials Project"}, "values": {"highest_mode_slope_cm-1_per_GPa": 3.5, "highest_mode_gruneisen_parameter": 1.5, "least_gruneisen_parameter_of_modes_from_50_cm-1": null, "modes": [{"frequency_cm-1": 214, "symmetry": "Eu", "allowed_in": "neither Raman nor infrared", "gruneisen_parameter": 1.48, "slope_cm-1_per_GPa": 1.2, "kinetic_energy_and_motion": "Ru 97%"}, {"frequency_cm-1": 229, "symmetry": "Tu", "allowed_in": "infrared", "gruneisen_parameter": 1.64, "slope_cm-1_per_GPa": 1.4, "kinetic_energy_and_motion": "Ru 95%"}, {"frequency_cm-1": 265, "symmetry": "Au", "allowed_in": "neither Raman nor infrared", "gruneisen_parameter": 0.94, "slope_cm-1_per_GPa": 0.9, "kinetic_energy_and_motion": "Ru 93%"}, {"frequency_cm-1": 323, "symmetry": "Tu", "allowed_in": "infrared", "gruneisen_parameter": 1.47, "slope_cm-1_per_GPa": 1.8, "kinetic_energy_and_motion": "Ru 99%"}, {"frequency_cm-1": 355, "symmetry": "Ag", "allowed_in": "Raman", "gruneisen_parameter": 0.91, "slope_cm-1_per_GPa": 1.2, "kinetic_energy_and_motion": "O 100%"}, {"frequency_cm-1": 408, "symmetry": "Tg", "allowed_in": "Raman", "gruneisen_parameter": 0.95, "slope_cm-1_per_GPa": 1.5, "kinetic_energy_and_motion": "O 100%"}, {"frequency_cm-1": 451, "symmetry": "Tu", "allowed_in": "infrared", "gruneisen_parameter": 1.8, "slope_cm-1_per_GPa": 3.1, "kinetic_energy_and_motion": "O 90%"}, {"frequency_cm-1": 487, "symmetry": "Au", "allowed_in": "neither Raman nor infrared", "gruneisen_parameter": 1.2, "slope_cm-1_per_GPa": 2.2, "kinetic_energy_and_motion": "O 93%"}, {"frequency_cm-1": 504, "symmetry": "Eg", "allowed_in": "Raman", "gruneisen_parameter": null, "slope_cm-1_per_GPa": null, "kinetic_energy_and_motion": "O 100%; stretches Ru–O"}, {"frequency_cm-1": 550, "symmetry": "Tu", "allowed_in": "infrared", "gruneisen_parameter": 2.33, "slope_cm-1_per_GPa": 4.8, "kinetic_energy_and_motion": "O 83%, Ru 17%; stretches Ru–O"}, {"frequency_cm-1": 567, "symmetry": "Tg", "allowed_in": "Raman", "gruneisen_parameter": 1.65, "slope_cm-1_per_GPa": 3.6, "kinetic_energy_and_motion": "O 100%; stretches Ru–O"}, {"frequency_cm-1": 582, "symmetry": "Eu", "allowed_in": "neither Raman nor infrared", "gruneisen_parameter": 1.65, "slope_cm-1_per_GPa": 3.6, "kinetic_energy_and_motion": "O 97%; stretches Ru–O"}, {"frequency_cm-1": 592, "symmetry": "Tu", "allowed_in": "infrared", "gruneisen_parameter": 1.53, "slope_cm-1_per_GPa": 3.4, "kinetic_energy_and_motion": "O 96%; stretches Ru–O"}, {"frequency_cm-1": 615, "symmetry": "Tg", "allowed_in": "Raman", "gruneisen_parameter": 1.5, "slope_cm-1_per_GPa": 3.5, "kinetic_energy_and_motion": "O 100%; stretches Ru–O"}], "bulk_modulus_GPa": 264}, "measured": ["Measured: bulk modulus 399 GPa (cubic Pa-3)."], "ground_state": {"method": "r²SCAN", "program": "dft", "energy_above_hull_meV_per_atom": 74, "magnetic_order": "antiferromagnetic"}, "notes_on_the_results": {"notes": ["The line at 504 cm⁻¹ moves too unevenly on the two sides to have a single slope. Squeezing and stretching give Grüneisen parameters of 0.43 and 1.52. Any other figure for such a line is the mean of the two sides', and counts as no value.", "If it's really a metal, free electrons largely hide the infrared lines.", "A separate calculation of its harmonic spectrum, by frozen waves, found no imaginary mode at its own wavevectors.", "The remaining notes are on the crystal's structure and ground state.", "The crystal lies 74 meV per atom above another structure of this formula, a measured one (COD 9007541) in space group P4_2/mnm.", "The ground state leaves out spin–orbit coupling, which is strong on Ru, and can change or remove the moments, and with them the order and any gap."]}, "run_times": {"this_property": ["r²SCAN relaxation in a fixed cell, 7 runs (12 atoms, 700 k-points, spin-polarised): from 23 s (2 steps) to 63 s (3 steps) on 16 vCPUs (AMD EPYC), summing to 5.2 min.", "r²SCAN finite-difference Γ-point phonons with their ground state, 3 runs (12 atoms, 700 k-points, spin-polarised): 17 to 22 min each on 16 vCPUs (AMD EPYC), summing to 60 min.", "Together these used 17 vCPU-hours."]}}